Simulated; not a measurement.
{"formula": "LaTcO4Cl", "space_group": "C2/m", "property": "relaxed structure and formation energy", "method": {"name": "r²SCAN", "program": "dft", "known_error": "On oxides and halides in our tests, it missed measured formation enthalpies by 0.07 eV per atom and volumes by 1% on average. Its competing phases and elements may have used any of our builds. Put on one zero, their energies agreed within 0.13 meV per atom in nine of ten, but about one magnetic run in fifty ended in another state."}, "notes": ["A learned potential took the relaxation's first steps, and DFT finished it. No distortion of lower symmetry was looked for, except any that an order of spins or orbitals brings, so the crystal may be unstable against one.", "The hull is built from a list of measured and predicted phases of these elements, in the same method. Most of those were relaxed by a learned potential and then loosely by DFT, which in a few left the potential's cell as it was.", "In our tests the cohesive energies of 22 transition metals missed by 0.4 eV per atom on average, and a compound carries its elements' errors in proportion.", "The density takes Tc's mass number as 98.", "A label such as O1 counts that element's sites, in the structure's order.", "Our list of phases has no other structure of this formula, so none was compared.", "Technetium has no stable isotope, so this crystal is radioactive.", "Its gap is called direct or indirect in the zone of the magnetic cell, which is twice as large as the crystal's primitive cell and folds its bands.", "r²SCAN can choose the wrong magnetic order, or give one to a crystal that really has none."], "caution": "Some of these results are doubtful; see the notes after them.", "structure": {"cell": {"a": 10.651, "b": 7.426, "c": 7.036, "beta": 103.69}, "sites": [["La", "4i", 0.2195, 0, 0.1104], ["Tc", "4i", 0.3678, 0, 0.7215], ["O", "4i", 0.2828, 0, 0.4807], ["O", "4i", 0.466, 0, 0.2234], ["O", "8j", 0.1901, 0.3234, 0.1431], ["Cl", "4i", 0.0173, 0, 0.7616]], "relaxed_in": "r²SCAN", "before_relaxation": {"source": "a calculated one from the Alexandria database", "space_group": "C2/m", "cell": {"a": 10.708, "b": 7.531, "c": 7.1, "beta": 104.48}, "sites": [["La", "4i", 0.2196, 0, 0.1092], ["Tc", "4i", 0.3658, 0, 0.7245], ["O", "4i", 0.2878, 0, 0.4764], ["O", "4i", 0.4653, 0, 0.2151], ["O", "8j", 0.1942, 0.3213, 0.1467], ["Cl", "4i", 0.0137, 0, 0.7642]]}}, "values": {"formation_energy_eV_per_atom": -2.336, "energy_above_hull_meV_per_atom": 29, "cohesive_energy_eV_per_atom": 5.6, "band_gap_eV": 0.46, "gap_is_direct": false, "least_direct_gap_eV": 0.47, "density_g_per_cm3": 4.13, "volume_Å3_per_atom": 19.31, "magnetic_order": "antiferromagnetic", "kind_of_order_is_decided_in_this_method": false, "net_moment_μB_per_formula_unit": 0.0, "dimensions_of_bonding": 3, "is_polar": false, "nearest_neighbours_Å": {"Tc–O": 1.72, "La–O": 2.44, "La–Cl": 2.86}, "neighbours": {"La": "6 O at 2.44 to 2.58 Å and 2 Cl at 2.86 and 2.87 Å [distorted LaO₆Cl₂ triangular dodecahedron]", "Tc": "4 O (2 at 1.72 and 2 at 1.81 Å) [TcO₄ tetrahedron, angles 93 to 120°]", "O1": "1 Tc at 1.72 Å and 1 La at 2.53 Å", "O2": "1 Tc at 1.72 Å and 1 La at 2.56 Å", "O3": "1 Tc at 1.81 Å and 2 La at 2.44 and 2.58 Å", "Cl": "2 La at 2.86 and 2.87 Å (106° apart)"}, "shortest_distances_of_other_pairs_Å": {"La–Tc": 3.47}, "lowest_mixture_of_other_formulas": [{"formula": "LaTc3O12", "space_group": "R3c", "share_of_atoms": 0.508, "formation_energy_eV_per_atom": -1.864, "structure_is_from": "Alexandria"}, {"formula": "LaOCl", "space_group": "P4/nmm", "share_of_atoms": 0.286, "formation_energy_eV_per_atom": -3.51, "structure_is_from": "the Materials Project"}, {"formula": "TcO2", "space_group": "P2_1/c", "share_of_atoms": 0.143, "formation_energy_eV_per_atom": -1.667, "structure_is_from": "the Materials Project"}, {"formula": "LaCl3", "space_group": "P6_3/m", "share_of_atoms": 0.064, "formation_energy_eV_per_atom": -2.794, "structure_is_from": "the Materials Project"}], "energy_above_that_mixture_meV_per_atom": 29}, "notes_on_the_results": {"notes": ["Through its 6 O and 2 Cl, La shares edges with 3 La and 1 Tc, and corners with 4 Tc. Through its 4 O, Tc shares an edge with 1 La, and corners with 4 La.", "The formation energy is relative to double hcp La, hcp Tc, O₂ molecules and Cl₂ molecules.", "The magnetic order is undecided, since the lowest states are too close to rank with confidence.", "The gap depends on the order: in r²SCAN and on the same k-points, another state, with a net moment of 1.0 μB per formula unit, has a gap that is 0.17 eV narrower.", "Without a U, the gap in r²SCAN of a compound with moments on an open d shell can be several times too narrow."]}, "run_times": {"relaxation_and_ground_state": ["The learned potential PET-MAD, first guess at the structure, which DFT may not use (14 atoms): 12 s on 4 vCPUs (AMD EPYC).", "r²SCAN single point, 7 runs (14 atoms): from 10 s (48 k-points, light settings) to 58 s (48 k-points, spin-polarised, light settings) on 4 vCPUs (Intel Xeon), summing to 3.0 min.", "r²SCAN single point, 14 runs (spin-polarised): from 6 s (14 atoms, 160 k-points) to 41 s (28 atoms, 25 k-points, light settings) on 16 vCPUs, summing to 4.1 min.", "r²SCAN relaxation (14 atoms, 144 k-points, spin-polarised, 7 steps): 44 s on 16 vCPUs (Intel Xeon).", "r²SCAN single point with band energies, 2 runs (28 atoms, 98 k-points, spin-polarised): 65 s (bands at 15 k-points) and 99 s (bands at 73 k-points) on 16 vCPUs (Intel Xeon).", "Together these used 2.2 vCPU-hours."]}}